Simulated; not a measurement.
{"formula": "AgInGa2Br8", "space_group": "P-3", "property": "relaxed structure and formation energy", "method": {"name": "r²SCAN+rVV10", "program": "dft"}, "notes": ["A learned potential took the relaxation's first steps, and DFT finished it. No distortion of lower symmetry was looked for, except any that an order of spins or orbitals brings, so the crystal may be unstable against one.", "The hull is built from a list of measured and predicted phases of these elements, in the same method. Most of those were relaxed by a learned potential and then loosely by DFT, which in a few left the potential's cell as it was.", "In our tests the cohesive energies of 22 transition metals missed by 0.4 eV per atom on average, and a compound carries its elements' errors in proportion.", "A label such as Br1 counts that element's sites, in the structure's order.", "Our list of phases has no other structure of this formula, so none was compared.", "r²SCAN+rVV10 puts Cu's and Ag's filled d levels too high, so such a compound's gap is typically 1 to 2 eV too narrow, and can close."], "structure": {"cell": {"a": 6.631, "c": 9.585}, "sites": [["Ag", "1a", 0, 0, 0], ["In", "1b", 0, 0, 0.5], ["Ga", "2d", "1/3", "2/3", 0.2556], ["Br", "2d", "1/3", "2/3", 0.4987], ["Br", "6g", -0.0063, 0.3336, 0.1812]], "relaxed_in": "r²SCAN+rVV10", "before_relaxation": {"source": "a calculated one from the Alexandria database", "space_group": "P-3", "cell": {"a": 6.868, "c": 9.924}, "sites": [["Ag", "1a", 0, 0, 0], ["In", "1b", 0, 0, 0.5], ["Ga", "2d", "1/3", "2/3", 0.2555], ["Br", "2d", "1/3", "2/3", 0.493], ["Br", "6g", 0.0084, 0.3324, 0.1833]]}}, "values": {"formation_energy_eV_per_atom": -0.832, "energy_above_hull_meV_per_atom": 19, "cohesive_energy_eV_per_atom": 2.81, "band_gap_eV": 2.93, "gap_is_direct": false, "least_direct_gap_eV": 3.0, "density_g_per_cm3": 4.56, "volume_Å3_per_atom": 30.42, "magnetic_order": "none", "dimensions_of_bonding": 3, "is_polar": false, "nearest_neighbours_Å": {"Ga–Br": 2.33, "Ag–Br": 2.83, "In–Br": 3.78}, "neighbours": {"Ag": "6 Br at 2.83 Å [AgBr₆ octahedron, angles 86 to 94°]", "In": "12 Br (6 at 3.78 and 6 at 3.83 Å) [InBr₁₂ cuboctahedron]", "Ga": "4 Br (1 at 2.33 and 3 at 2.34 Å) [GaBr₄ tetrahedron]", "Br1": "1 Ga at 2.33 Å and 3 In at 3.83 Å", "Br2": "1 Ga at 2.34 Å, 1 Ag at 2.83 Å (Ga–Br–Ag 123°) and 1 In at 3.78 Å"}, "lowest_mixture_of_other_formulas": [{"formula": "InGa2Br7", "space_group": "Pna2_1", "share_of_atoms": 0.417, "formation_energy_eV_per_atom": -0.911, "structure_is_by_analogy": true}, {"formula": "GaBr3", "space_group": "P2_1/c", "share_of_atoms": 0.333, "formation_energy_eV_per_atom": -0.912, "structure_is_from": "the Materials Project"}, {"formula": "InBr3", "space_group": "C2/m", "share_of_atoms": 0.167, "formation_energy_eV_per_atom": -1.007, "structure_is_from": "the Materials Project"}, {"formula": "Ag", "share_of_atoms": 0.083}], "energy_above_that_mixture_meV_per_atom": 19}, "notes_on_the_results": {"notes": ["Through its 6 Br, Ag shares faces with 2 In, and corners with 6 Ga. Through its 12 Br, In shares faces with 2 Ag, and edges with 6 In and 6 Ga. Through its 4 Br, Ga shares edges with 3 In, and corners with 3 Ag.", "The formation energy is relative to fcc Ag, fcc In, α-Ga and solid Br₂.", "No moments survive from a start with parallel spins.", "The band gap is indirect, from M to Γ. The least direct gap lies at Γ."], "on_the_method": {"known_error": "On compounds with a large volume per atom in our tests, it missed measured formation enthalpies by 0.06 eV per atom and volumes by 1.7% on average. Its competing phases and elements may have used any of our builds. Put on one zero, their energies agreed within 0.13 meV per atom in nine of ten, but about one magnetic run in fifty ended in another state."}}, "run_times": {"relaxation_and_ground_state": ["The learned potential PET-MAD, first guess at the structure, which DFT may not use (12 atoms): 13 s on 4 vCPUs (Intel Xeon).", "r²SCAN+rVV10 single point (12 atoms, 24 k-points, spin-polarised): 19 s on 4 vCPUs (Intel Xeon).", "r²SCAN+rVV10 relaxation, 2 runs (12 atoms): 4 s (24 k-points, 7 steps) and 4 s (150 k-points, 2 steps) on 16 vCPUs (AMD EPYC).", "r²SCAN+rVV10 single point with band energies (12 atoms, 24 k-points, bands at 39 k-points): 9 s on 16 vCPUs (Intel Xeon).", "r²SCAN+rVV10 single point with band energies (12 atoms, 24 k-points, bands at 10 k-points): 11 s on 4 vCPUs (Intel Xeon).", "Together these used 7.4 vCPU-minutes."]}}